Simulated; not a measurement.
{"formula": "Pd2B", "space_group": "Pnnm", "property": "thermal expansion", "method": {"name": "the quasi-harmonic approximation to first order (Grüneisen's relation), by finite displacements in r²SCAN", "program": "The DFT code for the forces and stresses, with our own scripts for the phonons and their sums", "known_error": "In our test of r²SCAN on 24 metals, mostly elements, the mean coefficient near 300 K was typically 10% from the measured one, and nine in ten were within 27%, while along an axis r²SCAN and PBEsol differed by up to 7 × 10⁻⁶/K in seven metals, and by 17 in a layered one."}, "notes": ["The phonons are frozen waves at 6 special wavevectors, in supercells of up to 24 atoms, with the crystal pulled and pushed by up to 0.8%.", "The modes and the stiffness are kept as at 0 K, so above 300 K a real crystal's coefficient usually rises further than these do.", "The full quasi-harmonic approximation, which lets the crystal soften as it swells, is no surer than the first order. Here the full approximation takes each frequency as a straight line in the strain. In our test on seven cubic crystals, a fifth to a third of its rise over the first-order value came from that simplification.", "In our test, a finer set of wavevectors typically moved the Grüneisen parameter of a group of modes by under 0.1, but by up to 0.4, and its mean frequency by up to 6%.", "The listed modes are at the volume of 0 K, and their Grüneisen parameters are for pressure from all sides. A single mode's is less sure than a group's, above all at a low frequency.", "In a metal the axes are much less sure than their mean.", "Left out are defects, melting and other changes of phase, and any anharmonicity beyond the modes' shift with strain.", "A mean coefficient is over the directions, and at one temperature unless a range is named. The bulk moduli are Reuss's bound. Those at 0 and 300 K are the static lattice's at those temperatures' volumes, so they have only the softening that comes from swelling. The modes are grouped by frequency, and their Grüneisen parameters are weighted by heat capacity. Those, the thermal pressures and any compliances are at the volume of 0 K with zero-point motion, and the mean coefficient is the thermal pressure over three times the modulus there.", "Wavevectors q are in the reciprocal axes of the conventional cell."], "caution": "Some of these results are doubtful; see the notes after them.", "structure": {"cell": {"a": 4.701, "b": 5.147, "c": 3.145}, "sites": [["Pd", "4g", 0.2547, 0.3437, 0], ["B", "2a", 0, 0, 0]], "relaxed_in": "r²SCAN", "starting_structure": "a measured one from the Crystallography Open Database"}, "values": {"mean_linear_expansion_at_300_K_1e-6_per_K": 9.5, "expansion_by_axis_at_300_K_1e-6_per_K": {"a": 14.2, "b": 9.0, "c": 5.3}, "thermal_pressure_by_axis_at_300_K_MPa_per_K": {"a": 5.4, "b": 5.3, "c": 4.5}, "compliances_at_0_K_per_TPa": {"S11": 14.3, "S22": 14.1, "S33": 6.16, "S12": -10.3, "S13": -1.8, "S23": -2.38}, "mean_linear_expansion_by_temperature_1e-6_per_K": {"100 K": 5.8, "200 K": 8.3, "300 K": 9.5, "400 K": 10.1, "500 K": 10.5, "700 K": 10.8, "1000 K": 11.1, "1300 K": null}, "mean_linear_expansion_from_300_to_1000_K_1e-6_per_K": 10.6, "fully_quasi_harmonic_expansion_at_300_K_1e-6_per_K": 10.1, "electrons_part_of_expansion_1e-6_per_K": 0.1, "mean_gruneisen_parameter_at_300_K": 1.83, "mean_frequency_by_third_of_the_modes_cm-1": {"lowest": 92, "middle": 166, "highest": 520}, "gruneisen_parameter_by_third_of_the_modes": {"lowest": 1.9, "middle": 1.8, "highest": 1.8}, "part_of_mean_expansion_by_third_of_the_modes_1e-6_per_K": {"lowest": 3.8, "middle": 3.4, "highest": 2.2}, "thermal_pressure_at_300_K_MPa_per_K": 5.1, "zero_point_swelling_percent_of_volume": 0.59, "volume_at_300_K_Å3_per_atom": 12.83, "density_at_300_K_g_per_cm3": 9.65, "static_bulk_modulus_GPa": 183, "bulk_modulus_at_0_K_GPa": 178, "bulk_modulus_at_300_K_GPa": 173, "heat_capacity_at_constant_pressure_at_300_K_J_per_K_mol_atoms": 21.7, "specific_heat_at_300_K_J_per_g_K": 0.291, "electrons_part_of_heat_capacity_J_per_K_mol_atoms": 0.2, "calculated_wavevectors": [{"at": "q = (0, 1/4, 0)", "percent_of_zone": 12.5, "modes_as_cm-1_and_gruneisen_parameter": [[38, 1.4], [46, 1.6], [68, 3.3], [82, 3.1], [106, 1.2], [127, 2.4], [128, 2.5], [141, 2.9], [144, 1.7], [145, 1.5], [183, 1.27], [232, 1.47], [458, 1.99], [486, 2.05], [525, 1.55], [533, 1.5], [552, 1.6], [558, 1.46]]}, {"at": "q = (1/2, 1/4, 0)", "percent_of_zone": 12.5, "modes_as_cm-1_and_gruneisen_parameter": [[67, 2.0], [67, 2.0], [79, 1.0], [79, 1.0], [104, 2.3], [104, 2.3], [132, 3.0], [132, 3.0], [147, 1.8], [147, 1.8], [209, 1.42], [209, 1.42], [470, 2.09], [470, 2.09], [544, 1.51], [544, 1.51], [556, 1.52], [556, 1.52]]}, {"at": "q = (0, 1/4, 1/4)", "percent_of_zone": 25.0, "modes_as_cm-1_and_gruneisen_parameter": [[64, 1.0], [69, 1.6], [87, 3.1], [110, 1.1], [114, 2.1], [121, 3.4], [144, 1.6], [146, 2.2], [150, 1.5], [153, 2.0], [180, 1.18], [220, 1.45], [445, 2.03], [459, 2.09], [498, 1.83], [508, 1.89], [590, 1.38], [621, 1.31]]}, {"at": "q = (1/2, 1/4, 1/4)", "percent_of_zone": 25.0, "modes_as_cm-1_and_gruneisen_parameter": [[74, 1.4], [74, 1.4], [97, 1.8], [97, 1.8], [111, 2.2], [111, 2.2], [133, 1.7], [133, 1.7], [157, 2.2], [157, 2.2], [207, 1.41], [207, 1.41], [451, 2.11], [451, 2.11], [511, 1.84], [511, 1.84], [601, 1.31], [601, 1.31]]}, {"at": "q = (0, 1/4, 1/2)", "percent_of_zone": 12.5, "modes_as_cm-1_and_gruneisen_parameter": [[82, 1.3], [82, 1.3], [100, 3.7], [100, 3.7], [127, 1.2], [127, 1.2], [137, 1.9], [137, 1.9], [174, 1.23], [174, 1.23], [196, 1.59], [196, 1.59], [440, 1.79], [440, 1.79], [469, 2.48], [469, 2.48], [648, 1.23], [648, 1.23]]}, {"at": "q = (1/2, 1/4, 1/2)", "percent_of_zone": 12.5, "modes_as_cm-1_and_gruneisen_parameter": [[69, 1.3], [69, 1.3], [102, 2.6], [102, 2.6], [126, 1.0], [126, 1.0], [139, 2.2], [139, 2.2], [163, 1.5], [163, 1.5], [206, 1.45], [206, 1.45], [439, 1.82], [439, 1.82], [472, 2.47], [472, 2.47], [642, 1.2], [642, 1.2]]}]}, "measured": ["Measured: density 9.93 g/cm³ (orthorhombic, theoretical density from lattice).", "Measured: density 9.93 g/cm³ (orthorhombic, theoretical density).", "Measured: volume 12.47 Å³/atom (diffraction)."], "ground_state": {"method": "r²SCAN", "program": "dft", "energy_above_hull_meV_per_atom": 0, "magnetic_order": "none"}, "notes_on_the_results": {"notes": ["The wavevectors were chosen by the learned potentials PET-OMAD and PET-MAD, which give 11.5 and 11.5 × 10⁻⁶/K for the mean coefficient, on structures that the potentials relaxed and DFT didn't. In our tests such a set typically missed a denser one's mean coefficient by 1%, and one time in ten by 4%, and an axis by three times as much.", "By 1300 K its length along an axis has changed by over 1.7%, beyond which this first-order theory isn't trusted. At face value, and if the crystal stays solid, its mean coefficient is 11.2 × 10⁻⁶/K at 1300 K, which isn't counted as a result.", "No mode at these wavevectors has a negative Grüneisen parameter.", "In DFT the crystal has no imaginary mode at the wavevectors that were calculated for these numbers, near the volume that zero-point motion gives it. The electrons are smeared by 0.25 eV, which can hide an instability that comes from states near the Fermi level. The crystal is stable throughout the zone in the learned potentials PET-OMAD, PET-MAD and PET-OMat, on structures that the potentials relaxed and DFT didn't.", "A separate calculation of its harmonic spectrum, by frozen waves, found no imaginary mode at its own wavevectors."]}, "run_times": {"this_property": ["The learned potential PET-OMAD, relaxation, and quasi-harmonic phonons in supercells (6-atom unit cell): 1.7 min on 4 vCPUs (Intel Xeon).", "The learned potential PET-MAD, relaxation, and quasi-harmonic phonons in supercells (6-atom unit cell): 1.9 min on 4 vCPUs (Intel Xeon).", "The learned potential PET-OMat, relaxation, and quasi-harmonic phonons in supercells (6-atom unit cell): 1.7 min on 4 vCPUs (Intel Xeon).", "r²SCAN single point, 20 runs (6 atoms, 1,152 k-points): 13 to 31 s each on 4 vCPUs (AMD EPYC), summing to 7.2 min.", "r²SCAN single point, 132 runs (24 atoms): from 21 s (96 k-points) to 69 s (108 k-points) on 16 vCPUs, summing to 65 min.", "Together these used 18 vCPU-hours."]}}